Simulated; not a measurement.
{"formula": "KPb2YBr8", "space_group": "P2/m", "property": "effective masses", "method": {"name": "r²SCAN+rVV10 without spin–orbit coupling or phonons, as the bare bands' conductivity masses, averaged over each edge's carriers at 300 K", "program": "The DFT code and BoltzTraP2 26.3.1", "known_error": "Without spin–orbit coupling, masses in compounds of Tl, Pb, Bi, Po or At can be far off, and in our tests on two lead chalcogenides were about four times the measured ones or more."}, "notes": ["A carrier's mass is the harmonic mean over directions.", "The distance to the next band is the least at one k-point, among the states within 0.1 eV of the edge.", "Spin–orbit coupling on its heavy atoms can change the masses markedly.", "Coordinates of k are in the reciprocal axes of the conventional cell.", "The remaining notes are on the crystal's structure and ground state.", "The gap of a halide in r²SCAN+rVV10 is typically 25 to 35% too narrow, by our tests.", "With spin–orbit coupling a gap in r²SCAN+rVV10 is usually too narrow, so it needn't be nearer the real one than the gap without."], "structure": {"cell": {"a": 6.714, "b": 9.012, "c": 7.093, "beta": 90.69}, "sites": [["K", "1a", 0, 0, 0], ["Pb", "2l", 0.5, 0.2494, 0.5], ["Y", "1b", 0, 0.5, 0], ["Br", "2m", 0.2559, 0, 0.6295], ["Br", "2n", 0.2265, 0.5, 0.6674], ["Br", "4o", 0.2498, 0.2791, 0.1439]], "relaxed_in": "r²SCAN+rVV10", "starting_structure": "a calculated one from the Alexandria database"}, "values": {"electron_mass_mₑ": 0.72, "electron_masses_by_direction_mₑ": {"along b": 0.37, "along c": 0.96, "along a": 2.5}, "electron_density_of_states_mass_mₑ": 1.1, "effective_density_of_conduction_states_at_300_K_per_cm3": 3.1e+19, "conduction_bottom_at": "zone-boundary point k = (0.5, 0, 0)", "distance_to_the_next_conduction_band_eV": 0.13, "hole_mass_mₑ": 1.6, "hole_masses_by_direction_mₑ": {"at 11° from the normal to the ab plane": 0.79, "at 11° from a": 2.0, "along b": 6.3}, "hole_density_of_states_mass_mₑ": 2.5, "effective_density_of_valence_states_at_300_K_per_cm3": 9.7e+19, "valence_top_at": "zone-boundary point k = (0.5, 0, 0)", "distance_to_the_next_valence_band_eV": 0.03}, "ground_state": {"method": "r²SCAN+rVV10", "program": "dft", "energy_above_hull_meV_per_atom": 54, "magnetic_order": "none"}, "run_times": {"this_property": ["r²SCAN+rVV10 single point with band energies, 6 runs (12 atoms, 24 k-points): from 8 s (bands at 40 k-points) to 26 s (bands at 320 k-points) on 16 vCPUs (Intel Xeon), summing to 1.8 min.", "r²SCAN+rVV10 single point with band energies (12 atoms, 24 k-points, bands at 1 k-point): 8 s on 4 vCPUs (Intel Xeon).", "BoltzTraP2, band interpolation and Boltzmann transport (12 atoms, 4 bands, 790 irreducible k-points): 21 s on 4 vCPUs (Intel Xeon).", "Together these used 30 vCPU-minutes."]}}